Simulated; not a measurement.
{"series": "Ru(C6H6)(chd)* → Ru(cyclo[CH2CHCHCHCHCH])(C6H6)* + H* (chd is 1,3-cyclohexadiene, C6H8) (C6H6 is benzene, C6H6) on RuAl(100)", "what_changes": "the layer that covers the face", "about": "These values are gathered from the members' own records, and the series may have further members that aren't given here. A pair of members is compared in the methods that have both. The methods disagree on it if two put it in opposite orders, each by more than any stated margin, and it's otherwise too close to tell if one is within that margin. Signs are counted likewise. A percentage is null where the mean size is within the margin. Agreement between methods doesn't show that they're right.", "quantities": [{"quantity": "the top above the free molecule, in eV", "methods_and_checks": ["Plane-wave PAW DFT. rev-vdW-DF2 made the structures and vibrations, from starts that learned potentials proposed, and r²SCAN+rVV10, optB88-vdW and RPBE are single points on those structures. optB88-vdW is close kin to rev-vdW-DF2, so their agreement shows little. RPBE has no dispersion, so it binds large fragments too weakly, to the slab and to each other. A star marks what is adsorbed. Energies are electronic, with no zero-point energy unless they say so. PET-MAD ran with D3 dispersion. A covered cell keeps its whole layer, and no barrier to getting through that is counted. Against 15 barriers of small molecules on Ru, Rh, Ir and NiAl, derived from measurements (three are those of functionals that match molecular beams, one of them RPBE), the mean absolute error was 0.41 eV (46% of the mean size) in rev-vdW-DF2, 0.50 (55%) in r²SCAN+rVV10, 0.35 (39%) in optB88-vdW and 0.16 (18%) in RPBE. On average rev-vdW-DF2 put the 7 from the gas 0.56 eV (77%) too low, the 5 splittings on the surface 0.29 eV (31%) too low and the 3 recombinations 0.28 eV (22%) too high. In rev-vdW-DF2, 29 differences between them of over 0.2 eV (0.87 on average) were 58% off, and 86% had the right sign. So rev-vdW-DF2 missed our pass mark (0.2 eV and 25%, with differences under 50% off and 85% right in sign). RPBE met it. Trends between faces are barely tested. No measured case had a halogen, a precursor or a large ligand, or was on Mo or a silicide. That check is of clean faces. Among spectators only two values were checked, water's binding among O on Ru and CO's barrier to burning among O on Rh (with 0.44 of a layer, against the measured 0.5), and the mean absolute error was 0.18 eV (20% of the mean size) in rev-vdW-DF2, 0.33 (37%) in r²SCAN+rVV10, 0.18 (21%) in optB88-vdW and 0.27 (30%) in RPBE. These are too few for a pass."], "members": [{"member": "none", "rev-vdW-DF2": 0.12, "r²SCAN+rVV10": 0.3, "optB88-vdW": 0.05, "RPBE": 1.33}, {"member": "chd*, 2 in the cell, or 1.2 a nm² (chd is 1,3-cyclohexadiene, C6H8)", "rev-vdW-DF2": 0.61, "r²SCAN+rVV10": 0.82, "optB88-vdW": 0.4, "RPBE": 1.95}, {"member": "CH3CH(CH2)CH3*, 3 in the cell, or 1.9 a nm² (CH3CH(CH2)CH3 is isobutyl, C4H9)", "rev-vdW-DF2": 0.31, "r²SCAN+rVV10": 0.28, "optB88-vdW": 0.17, "RPBE": 1.92}, {"member": "C2H5*, 7 in the cell, or 4.3 a nm²", "rev-vdW-DF2": 0.53, "r²SCAN+rVV10": 0.42, "optB88-vdW": 0.3, "RPBE": 2.6}, {"member": "CH3*, 10 in the cell, or 6.2 a nm²", "note": "Its own record lists doubts.", "rev-vdW-DF2": 0.1, "r²SCAN+rVV10": 0.01, "optB88-vdW": -0.15, "RPBE": 1.55}, {"member": "Al*, 24 in the cell, or 14.9 a nm²", "note": "Its own record lists doubts.", "rev-vdW-DF2": -0.01, "r²SCAN+rVV10": -0.15, "optB88-vdW": -0.07, "RPBE": 1.14}, {"member": "H*, 26 in the cell, or 16.1 a nm²", "note": "Its own record lists doubts.", "rev-vdW-DF2": 0.21, "r²SCAN+rVV10": 0.14, "optB88-vdW": 0.1, "RPBE": 2.08}, {"member": "Ru*, 36 in the cell, or 22.3 a nm²", "note": "Its own record lists doubts.", "rev-vdW-DF2": -6.79, "r²SCAN+rVV10": -6.88, "optB88-vdW": -6.53, "RPBE": -3.75}], "agreement": {"margin": 0.05, "all methods but RPBE": {"on_each_member's_sign": {"agree": 5, "disagree": 1, "too_close_to_tell": 2}, "on_each_pair's_order": {"agree": 24, "disagree": 2, "too_close_to_tell": 2}}, "all methods": {"on_each_member's_sign": {"agree": 5, "disagree": 2, "too_close_to_tell": 1}, "on_each_pair's_order": {"agree": 20, "disagree": 6, "too_close_to_tell": 2}}, "r²SCAN+rVV10 against rev-vdW-DF2": {"on_each_member's_sign": {"agree": 6, "disagree": 0, "too_close_to_tell": 2}, "on_each_pair's_order": {"agree": 25, "disagree": 1, "too_close_to_tell": 2}, "mean_difference": -0.0175, "mean_absolute_difference_as_percent_of_the_mean_size": 10.6, "mean_absolute_difference_in_changes_between_members_as_percent_of_their_mean_size": 7.4}, "optB88-vdW against rev-vdW-DF2": {"on_each_member's_sign": {"agree": 5, "disagree": 1, "too_close_to_tell": 2}, "on_each_pair's_order": {"agree": 25, "disagree": 1, "too_close_to_tell": 2}, "mean_difference": -0.101, "mean_absolute_difference_as_percent_of_the_mean_size": 15.3, "mean_absolute_difference_in_changes_between_members_as_percent_of_their_mean_size": 8.8}, "RPBE against rev-vdW-DF2": {"on_each_member's_sign": {"agree": 7, "disagree": 0, "too_close_to_tell": 1}, "on_each_pair's_order": {"agree": 23, "disagree": 3, "too_close_to_tell": 2}, "mean_difference": 1.72, "mean_absolute_difference_as_percent_of_the_mean_size": 158.3, "mean_absolute_difference_in_changes_between_members_as_percent_of_their_mean_size": 34.9}}}]}